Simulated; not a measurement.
{"formula": "HgSbAs", "space_group": "R3m", "property": "lattice thermal conductivity", "of": {"temperature_K": 300}, "method": {"name": "the phonons' Boltzmann equation by relaxation times, with three-phonon and isotope scattering but none by electrons, and wave-like tunnelling between branches, on forces from r²SCAN+rVV10", "program": "The DFT code and phono3py 4.13, with our own scripts for the force constants", "known_error": "In our tests near 300 K, some in PBEsol, crystals that were too anharmonic for this method or had imaginary modes came out at 0.3 to 4 times the measured value."}, "notes": ["The crystal is taken as perfectly ordered, and any mixing of its elements on one kind of site, as in a solid solution, would usually lower the conductivity, and greatly if their masses differ widely.", "The supercells' electrons are smeared by 0.2 eV, which weakens any anomaly that comes from the Fermi surface.", "Wavevectors q are in the reciprocal axes of the conventional cell.", "The values leave out spin–orbit coupling."], "caution": "Some of these results are doubtful; see the notes after them.", "values": {"conductivity_W_per_m_K": null}, "structure": {"cell": {"a": 3.864, "c": 19.985}, "sites": [["Hg", "3a", 0, 0, 0], ["Sb", "3a", 0, 0, 0.4699], ["As", "3a", 0, 0, 0.2113]], "relaxed_in": "r²SCAN+rVV10", "starting_structure": "a calculated one from the Alexandria database"}, "ground_state": {"method": "r²SCAN+rVV10", "program": "dft", "energy_above_hull_meV_per_atom": 75, "magnetic_order": "none"}, "notes_on_the_results": {"notes": ["The conductivity isn't settled, since the fitted force constants give imaginary phonons, among them one of 13i cm⁻¹ at q = (1/6, 1/6, 3/2) (in the Brillouin zone of R3m), with 71% of its kinetic energy on Hg, 18% on Sb and 11% on As, so the crystal may be unstable at 0 K in this method, though the error from the fit or the k-points can be as large in a soft mode.", "With the imaginary modes simply left out, phono3py gives 0.42 W/(m K) at 300 K, as a mean over directions, with principal values from 0.23 to 0.51. That is by relaxation times and tunnelling, and without four-phonon scattering. It may be far off, and counts as no value. In our test in DFT, five real crystals with modes of up to 110i cm⁻¹ came out at 0.3 to 1.9 times their measured conductivities.", "In r²SCAN+rVV10 the crystal has no gap, or one of under 0.1 eV. Heat that electrons carry, which is most of a good metal's, is left out, and so is their scattering of phonons. In our test, InAs, InSb and black phosphorus, whose calculated gaps are under 0.1 eV, came within 13% of their measured conductivities. Cu, TiC and θ-TaN came within 15% of the lattice's part in published calculations that have that scattering, but W was 4 times as high. Al was about 2 to 3.5 times as high as published even without it. TiN, HfN, TaC and NbC, which were checked for their high values, were 4 to 9 times as high as published lattice parts.", "Its harmonic spectrum, by frozen waves, leaves it unsettled whether any mode is imaginary. The lowest came out at 13i cm⁻¹ at q = (1/6, 1/6, 3/2).", "The remaining notes are on the crystal's structure and ground state.", "The crystal's strongest bonds, judged by their lengths, formed layers before its relaxation, and now form a three-dimensional network."]}, "run_times": {"this_property": ["Drawing of randomly displaced supercells: 1 s on 4 vCPUs (AMD EPYC).", "r²SCAN+rVV10 single point, 132 runs: from 14 s (18 atoms, 36 k-points) to 49 s (27 atoms, 42 k-points) on 16 vCPUs (AMD EPYC), summing to 53 min.", "phono3py, harmonic phonons, after a fit of force constants to given forces (3 atoms, 6,615 q-points): 8 s on 16 vCPUs (Intel Xeon).", "phono3py, phonon Boltzmann transport by relaxation times with three-phonon scattering, after a fit of force constants to given forces (3 atoms, 6,615 q-points): 3.5 min on 16 vCPUs (Intel Xeon).", "Together these used 15 vCPU-hours."]}}